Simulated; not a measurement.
{"formula": "BaAg2GeSe3S", "space_group": "P1", "property": "electronic permittivity and Born charges", "method": {"name": "HSE06 perturbation theory, with the ions held, on the structure from r²SCAN+rVV10", "program": "dft", "known_error": "In our tests of HSE06 on 19 crystals without moments, the electronic permittivity was typically 2% from the measured one, and at worst 35% too low."}, "notes": ["The indices and the reflectance, at normal incidence, hold well below the gap and above the vibrations, and the polarisability is by Clausius and Mossotti's relation. A single permittivity is a mean over directions, and the single index and the reflectance follow from the mean electronic permittivity. The principal indices are listed lowest first, and the birefringence is their spread.", "Tensors have x along a and y in the plane of a and b, and a Born tensor is that of the atom at its site's listed position, with a row for each direction of the field. An element's sites are numbered in the structure's order.", "The structure's stability wasn't tested in HSE06.", "The remaining notes are on the crystal's structure and ground state.", "r²SCAN+rVV10 puts Cu's and Ag's filled d levels too high, so such a compound's gap is typically 0.6 to 1.1 eV too narrow, and can close."], "caution": "Some of these results are doubtful; see the notes after them.", "values": {"electronic_permittivity": 6.37, "refractive_index": 2.52, "principal_refractive_indices": [2.408, 2.537, 2.621], "birefringence": 0.213, "reflectance_below_the_gap": 0.187, "electronic_polarisability_Å3_per_formula_unit": 31.3, "electronic_permittivity_tensor": [[6.23, -0.4, 0.19], [-0.4, 6.18, -0.11], [0.19, -0.11, 6.7]], "born_charges_e": [{"site": "Ag1", "mean": 1.15, "tensor": [[1.2, -0.36, 0.07], [-0.38, 1.02, -0.05], [-0.06, 0, 1.22]]}, {"site": "Ag2", "mean": 1.07, "tensor": [[0.98, -0.28, -0.09], [-0.31, 0.78, 0.1], [0.08, 0.01, 1.44]]}, {"site": "Ba", "mean": 2.82, "tensor": [[2.87, 0.17, -0.2], [0.19, 2.85, 0.16], [-0.17, 0.17, 2.73]]}, {"site": "Ge", "mean": 2.72, "tensor": [[2.67, 0.14, 0.21], [0.13, 2.77, -0.15], [0.2, -0.21, 2.71]]}, {"site": "Se1", "mean": -1.86, "tensor": [[-1.36, -0.11, -0.14], [-0.02, -1.86, -0.09], [-0.05, -0.15, -2.35]]}, {"site": "Se2", "mean": -1.86, "tensor": [[-1.72, -0.09, 0], [-0.15, -1.53, 0.16], [0.13, 0.03, -2.34]]}, {"site": "Se3", "mean": -1.92, "tensor": [[-1.95, 0.28, -0.07], [0.3, -2.15, -0.25], [-0.17, -0.03, -1.65]]}, {"site": "S", "mean": -2.11, "tensor": [[-2.68, 0.25, 0.21], [0.25, -1.88, 0.12], [0.03, 0.17, -1.76]]}]}, "structure": {"cell": {"a": 6.412, "b": 6.456, "c": 6.472, "alpha": 112.32, "beta": 114.46, "gamma": 101.35}, "sites": [["Ag", "1a", 0, 0, 0], ["Ag", "1a", 0.3587, 0.3601, 0.9683], ["Ba", "1a", 0.1812, 0.6716, 0.4926], ["Ge", "1a", 0.6652, 0.178, 0.4909], ["Se", "1a", 0.0225, 0.5324, 0.8766], ["Se", "1a", 0.6435, 0.1465, 0.1062], ["Se", "1a", 0.7098, 0.8253, 0.4944], ["S", "1a", 0.3199, 0.1973, 0.4829]], "relaxed_in": "r²SCAN+rVV10", "starting_structure": "a calculated one from the Open Quantum Materials Database"}, "ground_state": {"method": "r²SCAN+rVV10", "program": "dft", "energy_above_hull_meV_per_atom": 3, "magnetic_order": "none"}, "notes_on_the_results": {"notes": ["Where the gap without exact exchange is narrow or closed, as it is here, HSE06's electronic permittivity can be far off."]}, "run_times": {"this_property": ["HSE06 single point (8 atoms, 48 k-points): 24 s on 16 vCPUs (AMD EPYC).", "HSE06 DFPT permittivity and Born charges with their ground state (8 atoms, 48 k-points, 4×4×4 k-mesh for the field's response in a reduced basis, 896-point k-mesh for the sum of the electric susceptibility, 2×2×2 k-mesh for the exact exchange in that response): 37 min on 32 vCPUs (Intel Xeon).", "Together these used 20 vCPU-hours."]}}